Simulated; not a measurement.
{"formula": "Rb6BaI8", "space_group": "Fm-3m", "property": "refractive index and optical absorption", "method": {"name": "r²SCAN+rVV10 by independent particles, moved to HSE06's gap, without excitons, local fields, phonons or spin–orbit coupling", "program": "dft", "known_error": "In our tests on 54 crystals with direct gaps over 1.2 eV, it missed the refractive index measured below the gap by 3% on average, while Abbe numbers were about a quarter too high, and absorption near the edge was often only half the measured."}, "notes": ["The onsets rest on HSE06's gap, which is too narrow in such halides, and leave out excitons, which lower a real edge and so take back part of that error. In our tests on five, that gap lay from 1.5 eV under the measured edge of absorption to 0.3 above it.", "The remaining notes are on the crystal's structure and ground state.", "The gap of a halide in r²SCAN+rVV10 is typically 25 to 35% too narrow, by our tests.", "With spin–orbit coupling a gap in r²SCAN+rVV10 is usually too narrow, so it needn't be nearer the real one than the gap without."], "caution": "Some of these results are doubtful; see the notes after them.", "structure": {"cell": {"a": 14.595}, "sites": [["Rb", "24d", 0, 0.25, 0.25], ["Ba", "4a", 0, 0, 0], ["I", "8c", 0.25, 0.25, 0.25], ["I", "24e", 0.2358, 0, 0]], "relaxed_in": "r²SCAN+rVV10", "starting_structure": "a calculated one from the Alexandria database"}, "values": {"refractive_index_at_long_wavelengths": 1.7, "electronic_permittivity": 2.89, "refractive_index_at_589_nm": 1.74, "abbe_number": 26, "onset_of_direct_absorption_at_1_per_μm_eV": 5.07, "onset_above_band_gap_eV": 0.01, "onset_of_direct_absorption_at_10_per_μm_eV": 5.59, "direct_absorption_at_589_nm_per_μm": 0, "efficiency_of_an_ideal_solar_cell_0.5_μm_thick_by_direct_absorption_percent": 0.0}, "ground_state": {"method": "r²SCAN+rVV10", "program": "dft", "energy_above_hull_meV_per_atom": 27, "magnetic_order": "none"}, "notes_on_the_results": {"notes": ["Every transition is moved up by 0.48 eV, which makes the least direct gap 5.05 eV, as in HSE06. That is also its band gap.", "The transition across r²SCAN+rVV10's least direct gap, at Γ, is allowed: its Kane energy 2|p|²/m is 7.71 eV, as a mean over polarisations. That is summed over the 3 transitions within about 0.03 eV of the lowest.", "Up to 12 eV, the mean ε₂, smoothed by 0.1 eV, has peaks of 3.1 at 5.9 eV, 4.8 at 7.3 eV and 4.0 at 8.6 eV.", "Spin–orbit coupling, which is left out, narrows the least direct gap by 0.34 eV, and may move the onsets by as much."]}, "run_times": {"this_property": ["HSE06 single point with band energies (15 atoms, 2×2×2 k-mesh, bands at 1 k-point): 10 s on 16 vCPUs (Intel Xeon).", "r²SCAN+rVV10 single point with independent-particle optics (15 atoms, 3×3×3 k-mesh, 230 bands, k·p interpolation between the k-points): 1.7 min on 4 vCPUs (Intel Xeon).", "r²SCAN+rVV10 single point with independent-particle optics (15 atoms, 3×3×3 k-mesh, 1 k-point for the optics, 69 empty bands): 68 s on 4 vCPUs (Intel Xeon).", "Together these used 14 vCPU-minutes."]}}